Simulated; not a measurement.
{"formula": "Zr6SiAs2", "space_group": "P-62m", "property": "electric field gradients and quadrupole couplings", "method": {"name": "r²SCAN", "program": "dft", "known_error": "In our tests on 74 crystals, 83 quadrupole couplings of various elements lay typically 10% from the measured ones, and within 25% four times in five, though small ones can be far off."}, "notes": ["The gradients are for atoms at rest. Vzz is the tensor's principal value of largest size. A coupling is the size of eQVzz/h, for the isotope's tabulated quadrupole moment Q (Stone, IAEA, INDC(NDS)-0833, 2021). A site's number counts its element's sites in the structure's order."], "caution": "Some of these results are doubtful; see the notes after them.", "structure": {"cell": {"a": 7.3, "c": 3.871}, "sites": [["Zr", "3f", 0.406, 0, 0], ["Zr", "3g", 0.7494, 0, 0.5], ["Si", "1a", 0, 0, 0], ["As", "2d", "1/3", "2/3", 0.5]], "relaxed_in": "r²SCAN", "starting_structure": "a guess, made by putting other elements into another crystal's structure, and relaxing or resizing it with learned potentials"}, "values": {"sites": {"Zr1": {"Vzz_1e21_V_per_m2": -7.46, "asymmetry": 0.26, "isotope": "91Zr", "quadrupole_coupling_size_MHz": 31.7, "highest_NQR_line_MHz": 9.39}, "Zr2": {"Vzz_1e21_V_per_m2": 0.78, "asymmetry": 0.72, "isotope": "91Zr", "quadrupole_coupling_size_MHz": 3.34, "highest_NQR_line_MHz": 0.925}, "Si": {"Vzz_1e21_V_per_m2": -2.58, "asymmetry": 0.0}, "As": {"Vzz_1e21_V_per_m2": 2.52, "asymmetry": 0.0, "Vzz_axis": "along c", "isotope": "75As", "quadrupole_coupling_size_MHz": 18.9, "highest_NQR_line_MHz": 9.46}}}, "ground_state": {"method": "r²SCAN", "program": "dft", "energy_above_hull_meV_per_atom": 0, "magnetic_order": "none"}, "notes_on_the_results": {"notes": ["By Löwdin's projections, As's p orbital along the axis of Vzz holds 1.29 electrons, and the two across it 1.30 each on average. These counts move charge from anions to cations, so they compare only between sites with like neighbours, and to about 0.03 electron. In our tests an imbalance of under 0.2 electron followed the gradient poorly.", "At Zr1, Zr2 and Si, a coarser mesh of k-points may change the gradient by up to a quarter, or by 0.04 × 10²¹ V/m² where it is small."]}, "run_times": {"this_property": ["r²SCAN single point with electric field gradients (9 atoms, 2,541 k-points): 15 s on 16 vCPUs (AMD EPYC).", "r²SCAN single point with electric field gradients (9 atoms, 1,377 k-points): 34 s on 4 vCPUs (AMD EPYC).", "r²SCAN single point (9 atoms, 637 k-points): 29 s on 4 vCPUs (AMD EPYC).", "Together these used 8.2 vCPU-minutes."]}}